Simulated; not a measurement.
{"material": "amorphous SiO₂/largely crystalline HfO₂ with an oxide layer of 75% In and 25% Ca", "family": "dipole layers between amorphous silica and largely crystalline hafnia", "design": {"dopant": "Ca", "codopant": "In", "share": 75}, "added_cations_1e14_per_cm2": {"Ca": 1.81, "In": 5.44}, "method": "Learned potentials made this structure. NEP89 quenched the two films, and PET-MAD relaxed them, and then, with every mass set to 25 u, melted the middle of the stack at 5000 K, held it at 3200 K for 4.5 ps, cooled it to 1400 K in 9 ps and then to 100 K, and relaxed it. r²SCAN at 500 eV (PAW, Γ point, dipole correction) then relaxed it for up to 12 steps, towards 0.12 eV/Å. Atoms tagged 0 stayed where the potentials put them, and those tagged 2 moved as one body. The undoped stacks' and crystalline oxides' values were calculated beforehand in the DFT code, with the same PAW files. A threshold shift is the vacuum step of a blank, which is the same stack with a layer of HfO₂, less this stack's.", "check_against_measurements": "This method missed its check: for six elements, differences between mean shifts were 0.32 V off, where 0.25 was allowed and predicting no change gives 0.44. That supports a large change's direction, and not its size. The other quantities are unchecked. No measured shift was compared for Ca. No measured shift was compared for In.", "limits": "There is no silicon channel, gate metal or fixed charge, and the layer was put at the interface by hand. The potentials have no explicit long-range electrostatics. PET-MAD's energies favour large dipoles more than r²SCAN's do, so it probably exaggerates differences between layers. The slab's free faces can set its gap. The melt's height is fixed by an assumed volume for each oxide, which the added thickness mostly repeats.", "note": "This is one small glass. Its step scatters from glass to glass by 0.6 to 1.2 V, depending on the layer, so only the mean of many is a prediction. A state's shares are as the DFT code divides it among the atoms, and another division would give other shares.", "zero_of_the_shifts": "The blank only adds HfO₂ to HfO₂, which should shift nothing, yet its vacuum step lies 0.26 ± 0.05 V from that of the stack with no layer, for an unknown cause. So the zero of these shifts is unsure by about that much, and those from the blank were mostly more negative than the measured ones.", "threshold_shift_of_all_cells_V": {"mean": -0.485, "standard_error": 0.079, "cells": 127, "mean_from_the_stack_with_no_layer": -0.219}, "r2SCAN": {"vacuum_step_hafnia_less_silica_eV": -0.551, "slab_gap_eV": 2.947, "highest_filled_state_shares": {"O": 0.95, "Si": 0.0, "Hf": 0.04, "Ca": 0.0, "In": 0.0}, "lowest_empty_state_shares": {"O": 0.55, "Si": 0.02, "Hf": 0.05, "Ca": 0.01, "In": 0.38}, "threshold_shift_V": -0.551, "largest_force_left_eV_per_angstrom": 0.093, "dopants": {"Ca": {"effective_coordination_number": 4.54, "oxygen_bond_angstrom": 2.364, "share_of_its_oxygens_on_Si": 0.9, "share_of_its_oxygens_on_Hf": 0.3}, "In": {"effective_coordination_number": 5.18, "oxygen_bond_angstrom": 2.154, "share_of_its_oxygens_on_Si": 0.3, "share_of_its_oxygens_on_Hf": 0.74}}, "Si_O_Si_bridges": 43, "oxygens_on_one_Si": 10, "O_O_bonds": 0}, "structure_from_the_learned_potentials": {"cell_angstrom": [10.5, 10.5, 29.0], "elements": "O Si O Si O O Si Si O Si O Si O O O O Si O O O O Si Si O O O Si O O O O O Si O O O O Si O O O O Si O O Si Si Si O O O Si O O Si O O O O O O Si Si O O O O O Si Si Si Si O O O O O Hf O Hf O Hf O O O O Hf O O O Hf O O O Hf Hf O O O O O Hf O O O Hf O O O O O Hf Hf Hf Hf Hf Hf O O Hf O O O O Hf Hf O Hf O O Hf O Hf O O O O Hf Hf Hf O O O O O Ca In In In In O O Ca O O O O O O In O In O", "tags": "1100011110000011101010000110011010101000100101000000110010011111111111001212111211112212122112111112212212221221121221222122121222221111221212111111111111111111111", "positions_angstrom": [[8.394, 1.737, 11.792], [6.953, 2.351, 11.244], [5.775, 4.204, 5.615], [0.482, 7.724, 6.258], [7.397, 4.171, 7.625], [4.519, 5.179, 10.565], [4.957, 9.58, 14.325], [0.535, 9.124, 11.932], [6.66, 3.852, 11.725], [7.151, 4.893, 6.178], [1.87, 5.605, 8.494], [2.647, 4.184, 8.504], [4.549, 8.046, 6.516], [10.038, 4.964, 7.49], [6.949, 2.491, 9.67], [1.693, 9.027, 10.812], [5.106, 6.616, 9.976], [0.224, 9.252, 5.714], [6.246, 6.599, 11.172], [6.677, 8.81, 7.629], [4.165, 10.283, 13.05], [1.114, 0.074, 6.167], [10.056, 5.0, 5.859], [2.691, 8.866, 8.419], [0.391, 0.531, 7.535], [10.171, 6.057, 10.017], [5.702, 5.139, 11.763], [0.072, 7.45, 7.834], [1.223, 1.496, 5.385], [8.04, 7.558, 9.638], [4.717, 10.396, 15.723], [8.544, 4.627, 5.354], [3.083, 9.071, 9.975], [0.797, 4.043, 5.378], [2.464, 3.62, 10.04], [3.434, 2.932, 5.67], [6.916, 9.87, 10.181], [5.918, 7.465, 7.147], [4.088, 4.281, 7.769], [10.306, 6.548, 5.376], [4.401, 8.059, 14.366], [8.363, 1.619, 7.72], [0.286, 5.98, 8.514], [9.94, 1.194, 9.791], [2.669, 10.062, 6.22], [8.835, 5.602, 13.71], [9.507, 0.617, 8.342], [7.537, 9.067, 8.975], [5.611, 6.534, 8.44], [2.092, 7.518, 6.206], [8.942, 9.605, 8.447], [4.738, 3.371, 6.572], [5.789, 1.343, 11.758], [10.424, 0.136, 12.184], [7.131, 2.637, 8.11], [1.788, 3.089, 7.632], [8.645, 6.235, 12.167], [5.706, 2.26, 7.343], [6.842, 6.506, 6.21], [8.376, 4.058, 13.742], [3.184, 2.002, 11.944], [9.992, 1.493, 11.353], [4.237, 0.788, 11.779], [1.11, 8.422, 13.257], [5.143, 5.247, 13.239], [4.01, 7.767, 10.365], [0.57, 2.63, 11.677], [3.85, 10.428, 10.431], [2.125, 3.213, 11.586], [9.058, 6.997, 10.774], [1.808, 2.898, 5.994], [3.081, 8.616, 6.854], [0.582, 0.737, 17.696], [1.981, 9.076, 23.642], [8.99, 0.407, 20.018], [5.481, 9.074, 23.638], [6.876, 0.438, 17.62], [0.146, 6.551, 19.367], [8.944, 5.57, 20.035], [3.732, 2.676, 23.204], [5.768, 2.778, 19.369], [3.828, 6.779, 19.508], [9.454, 8.298, 15.676], [1.925, 2.303, 15.102], [3.734, 4.146, 21.813], [7.233, 4.144, 21.822], [0.308, 1.576, 19.538], [1.99, 6.633, 23.586], [5.539, 0.264, 19.945], [0.23, 4.148, 21.825], [7.23, 2.672, 23.208], [7.257, 3.172, 16.724], [3.999, 2.932, 17.596], [8.98, 6.632, 23.593], [3.736, 1.814, 19.408], [7.257, 1.356, 19.452], [0.729, 8.309, 18.903], [7.275, 5.538, 17.849], [1.953, 5.841, 19.912], [1.984, 3.824, 23.634], [7.235, 1.419, 21.622], [8.068, 7.316, 16.669], [3.739, 6.674, 21.628], [0.223, 1.422, 21.627], [9.128, 2.749, 18.898], [5.484, 5.263, 22.11], [0.228, 9.394, 21.828], [7.234, 6.672, 21.631], [9.939, 5.948, 17.51], [3.73, 9.394, 21.821], [8.979, 3.823, 23.642], [5.471, 4.293, 17.92], [6.943, 0.967, 15.672], [3.732, 7.925, 23.214], [0.745, 7.755, 15.123], [0.231, 7.927, 23.221], [8.981, 5.264, 22.118], [1.909, 0.157, 19.964], [5.482, 1.38, 23.574], [7.231, 7.924, 23.218], [3.73, 1.419, 21.622], [8.33, 7.927, 18.584], [7.233, 9.391, 21.824], [5.482, 6.63, 23.587], [8.898, 4.139, 17.505], [0.229, 2.676, 23.212], [1.948, 2.71, 19.531], [5.482, 0.008, 22.105], [0.233, 6.675, 21.636], [8.979, 9.075, 23.646], [1.979, 0.011, 22.111], [5.478, 3.822, 23.634], [7.18, 6.719, 19.587], [3.596, 0.426, 17.953], [3.97, 5.687, 17.9], [5.56, 7.954, 19.606], [1.979, 1.384, 23.578], [8.979, 0.011, 22.112], [1.9, 9.618, 18.05], [1.984, 5.264, 22.112], [5.243, 5.002, 15.976], [8.977, 1.381, 23.585], [8.793, 1.012, 15.123], [5.456, 5.409, 19.918], [6.568, 9.899, 14.166], [7.716, 9.862, 12.221], [6.519, 4.169, 14.676], [5.322, 9.477, 18.127], [0.09, 1.524, 15.869], [3.75, 1.756, 15.937], [3.478, 8.239, 18.056], [1.654, 9.168, 16.099], [3.231, 6.502, 13.024], [7.843, 6.223, 14.879], [6.151, 8.013, 16.728], [10.275, 3.587, 16.147], [2.308, 6.257, 15.185], [5.604, 2.235, 14.838], [10.39, 5.88, 14.161], [1.297, 4.364, 14.785], [9.671, 8.406, 11.405], [4.317, 6.884, 16.161], [2.177, 4.386, 12.712]]}, "structure_after_r2SCAN": {"cell_angstrom": [10.5, 10.5, 29.0], "elements": "O Si O Si O O Si Si O Si O Si O O O O Si O O O O Si Si O O O Si O O O O O Si O O O O Si O O O O Si O O Si Si Si O O O Si O O Si O O O O O O Si Si O O O O O Si Si Si Si O O O O O Hf O Hf O Hf O O O O Hf O O O Hf O O O Hf Hf O O O O O Hf O O O Hf O O O O O Hf Hf Hf Hf Hf Hf O O Hf O O O O Hf Hf O Hf O O Hf O Hf O O O O Hf Hf Hf O O O O O Ca In In In In O O Ca O O O O O O In O In O", "tags": "1100011110000011101010000110011010101000100101000000110010011111111111001212111211112212122112111112212212221221121221222122121222221111221212111111111111111111111", "positions_angstrom": [[8.358, 1.76, 11.758], [6.915, 2.37, 11.226], [5.775, 4.204, 5.615], [0.482, 7.724, 6.258], [7.397, 4.171, 7.625], [4.39, 5.239, 10.459], [4.853, 9.589, 14.137], [0.505, 9.128, 11.854], [6.54, 3.875, 11.639], [7.151, 4.893, 6.178], [1.87, 5.605, 8.494], [2.647, 4.184, 8.504], [4.549, 8.046, 6.516], [10.038, 4.964, 7.49], [6.95, 2.482, 9.654], [1.686, 9.123, 10.764], [5.048, 6.669, 9.945], [0.224, 9.252, 5.714], [6.172, 6.584, 11.132], [6.677, 8.81, 7.629], [4.042, 10.3, 12.893], [1.114, 0.074, 6.167], [10.056, 5.0, 5.859], [2.691, 8.866, 8.419], [0.391, 0.531, 7.535], [10.169, 6.042, 10.004], [5.554, 5.139, 11.669], [0.072, 7.45, 7.834], [1.223, 1.496, 5.385], [8.015, 7.527, 9.555], [4.595, 10.417, 15.52], [8.544, 4.627, 5.354], [3.08, 9.149, 9.949], [0.797, 4.043, 5.378], [2.412, 3.604, 10.013], [3.434, 2.932, 5.67], [6.95, 9.844, 10.211], [5.918, 7.465, 7.147], [4.088, 4.281, 7.769], [10.306, 6.548, 5.376], [4.288, 8.077, 14.124], [8.363, 1.619, 7.72], [0.286, 5.98, 8.514], [9.946, 1.201, 9.78], [2.669, 10.062, 6.22], [8.735, 5.562, 13.553], [9.507, 0.617, 8.342], [7.537, 9.067, 8.975], [5.611, 6.534, 8.44], [2.092, 7.518, 6.206], [8.942, 9.605, 8.447], [4.738, 3.371, 6.572], [5.743, 1.369, 11.696], [10.36, 0.121, 12.161], [7.131, 2.637, 8.11], [1.788, 3.089, 7.632], [8.56, 6.247, 12.049], [5.706, 2.26, 7.343], [6.842, 6.506, 6.21], [8.287, 4.022, 13.564], [3.155, 2.06, 11.904], [9.95, 1.5, 11.342], [4.194, 0.85, 11.684], [1.062, 8.334, 13.124], [4.939, 5.238, 13.11], [4.004, 7.854, 10.364], [0.524, 2.63, 11.679], [3.832, 10.537, 10.3], [2.065, 3.232, 11.558], [9.028, 6.999, 10.696], [1.808, 2.898, 5.994], [3.081, 8.616, 6.854], [0.337, 0.842, 17.395], [1.76, 9.237, 23.3], [8.779, 0.537, 19.684], [5.26, 9.235, 23.296], [6.724, 0.521, 17.333], [-0.072, 6.7, 19.042], [8.737, 5.683, 19.677], [3.511, 2.838, 22.862], [5.575, 2.913, 19.078], [3.596, 6.923, 19.182], [9.215, 8.362, 15.258], [1.783, 2.331, 14.833], [3.513, 4.307, 21.471], [7.012, 4.306, 21.48], [0.082, 1.728, 19.21], [1.769, 6.794, 23.245], [5.308, 0.405, 19.604], [0.01, 4.31, 21.484], [7.01, 2.833, 22.867], [7.166, 3.2, 16.405], [3.811, 3.038, 17.3], [8.76, 6.793, 23.252], [3.486, 1.93, 19.1], [7.056, 1.5, 19.147], [0.544, 8.451, 18.61], [7.091, 5.626, 17.541], [1.728, 5.988, 19.577], [1.764, 3.986, 23.292], [7.014, 1.581, 21.281], [7.882, 7.408, 16.357], [3.518, 6.835, 21.286], [0.002, 1.584, 21.286], [8.9, 2.893, 18.637], [5.263, 5.424, 21.768], [0.008, 9.556, 21.486], [7.013, 6.834, 21.29], [9.795, 6.099, 17.129], [3.509, 9.555, 21.48], [8.758, 3.985, 23.3], [5.242, 4.421, 17.68], [6.824, 1.062, 15.414], [3.512, 8.086, 22.873], [0.553, 7.749, 14.992], [0.01, 8.089, 22.88], [8.76, 5.426, 21.776], [1.724, 0.322, 19.626], [5.261, 1.542, 23.232], [7.01, 8.086, 22.876], [3.509, 1.58, 21.28], [8.193, 8.012, 18.263], [7.012, 9.553, 21.482], [5.262, 6.791, 23.246], [8.727, 4.252, 17.219], [0.009, 2.838, 22.87], [1.724, 2.859, 19.193], [5.261, 0.169, 21.763], [0.012, 6.836, 21.294], [8.758, 9.237, 23.304], [1.759, 0.173, 21.769], [5.258, 3.983, 23.293], [6.97, 6.855, 19.252], [3.365, 0.561, 17.614], [3.715, 5.771, 17.623], [5.356, 8.085, 19.249], [1.758, 1.546, 23.237], [8.758, 0.173, 21.77], [1.685, 9.764, 17.741], [1.763, 5.426, 21.77], [5.083, 5.061, 15.748], [8.756, 1.542, 23.243], [8.647, 1.024, 14.748], [5.239, 5.56, 19.592], [6.452, 9.916, 13.982], [7.818, 9.86, 12.261], [6.382, 4.203, 14.477], [5.11, 9.609, 17.785], [-0.069, 1.559, 15.523], [3.609, 1.797, 15.672], [3.263, 8.365, 17.72], [1.384, 9.3, 15.805], [3.044, 6.568, 12.84], [7.687, 6.179, 14.669], [5.979, 8.082, 16.441], [10.152, 3.61, 15.956], [2.163, 6.314, 15.03], [5.444, 2.267, 14.572], [10.268, 5.873, 14.018], [1.202, 4.408, 14.668], [9.665, 8.409, 11.282], [4.152, 6.936, 15.903], [2.081, 4.447, 12.62]]}, "run_times": ["melt and quench of 2 cells with the learned potential PET-MAD, 64 runs (163 atoms): 2,152 to 5,158 s each on 4 vCPUs (AMD EPYC, Intel Xeon).", "r²SCAN relaxation, 127 runs (163 atoms): 127 to 1,056 s each on 16 vCPUs (AMD EPYC, Intel Xeon).", "HSE06 single point, 4 runs (163 atoms): 449 to 488 s each on 16 vCPUs (AMD EPYC)."]}